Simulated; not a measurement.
{"formula": "ScPtCuAu", "space_group": "I-4m2", "property": "Bader charges", "method": {"name": "r²SCAN, with Bader's analysis of the density", "program": "our DFT code", "known_error": "In our tests on over 100 crystals, our DFT code's and VASP's mean charges of an element differed by 0.01 e in the median, and by about 0.3 e at most, in perchlorates, where our DFT code's match a calculation with all the electrons."}, "notes": ["A Bader charge is not an oxidation state: in a salt it's usually smaller, and in an alloy it also counts how the atoms share the space.", "Our own script averages the atoms' charges, and gives any maximum of the density on a bond between two like atoms of a non-metal or metalloid to those atoms.", "Electrons between the atoms, as in an electride, count as an atom's unless the density has a maximum there.", "The values leave out spin–orbit coupling."], "values": {"mean_charges_e": {"Sc": 1.67, "Pt": -0.95, "Cu": 0.02, "Au": -0.74}, "mean_basin_volumes_Å3": {"Sc": 9.7, "Pt": 20.6, "Cu": 12.9, "Au": 19.9}}, "structure": {"cell": {"a": 3.986, "c": 7.934}, "sites": [["Sc", "2a", 0, 0, 0], ["Pt", "2c", 0, 0.5, 0.25], ["Cu", "2b", 0, 0, 0.5], ["Au", "2d", 0, 0.5, 0.75]], "relaxed_in": "r²SCAN", "starting_structure": "a calculated one from the Alexandria database"}, "ground_state": {"method": "r²SCAN", "program": "our DFT code", "energy_above_hull_meV_per_atom": 87, "magnetic_order": "none"}, "run_times": {"this_property": ["Our DFT code, r²SCAN single point with Bader charges (4 atoms, 3,456 k-points): 29 s on 4 vCPUs (AMD EPYC)."]}}